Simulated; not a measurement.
{"formula": "CaSn4Se6", "space_group": "P1", "property": "refractive index and optical absorption", "method": {"name": "r²SCAN+rVV10 by independent particles, moved to HSE06's gap, without excitons, local fields, phonons or spin–orbit coupling", "program": "dft", "known_error": "In our tests on 54 crystals with direct gaps over 1.2 eV, it missed the refractive index measured below the gap by 3% on average, while Abbe numbers were about a quarter too high, and absorption near the edge was often only half the measured."}, "notes": ["Coordinates of k are in the reciprocal axes of the conventional cell."], "caution": "Some of these results are doubtful; see the notes after them.", "values": {"refractive_index_at_long_wavelengths": 3.64, "electronic_permittivity": 13.3, "refractive_index_at_589_nm": 3.53, "refractive_index_at_589_nm_by_polarisation": {"at 27° from c": 2.98, "at 10° from a": 3.79, "at 18° from b": 3.97}, "birefringence_at_long_wavelengths": 0.368, "birefringence_at_589_nm": 0.992, "abbe_number": null, "onset_of_direct_absorption_at_1_per_μm_eV": 1.23, "onset_above_band_gap_eV": 0.36, "onset_of_direct_absorption_at_10_per_μm_eV": 1.4, "direct_absorption_at_589_nm_per_μm": 36, "efficiency_of_an_ideal_solar_cell_0.5_μm_thick_by_direct_absorption_percent": 20.6}, "structure": {"cell": {"a": 6.044, "b": 6.057, "c": 9.244, "alpha": 96.78, "beta": 110.47, "gamma": 92.47}, "sites": [["Ca", "1a", 0, 0, 0], ["Sn", "1a", 0.1033, 0.4103, 0.3163], ["Sn", "1a", 0.3164, 0.9596, 0.6809], ["Sn", "1a", 0.628, 0.8742, 0.2767], ["Sn", "1a", 0.7491, 0.5064, 0.6634], ["Se", "1a", 0.1097, 0.86, 0.3183], ["Se", "1a", 0.3076, 0.4304, 0.6344], ["Se", "1a", 0.5123, 0.0614, 0.0078], ["Se", "1a", 0.6843, 0.3467, 0.3747], ["Se", "1a", 0.7865, 0.932, 0.6579], ["Se", "1a", 1.0043, 0.488, 0.9379]], "relaxed_in": "r²SCAN+rVV10", "starting_structure": "a calculated one from the Alexandria database"}, "ground_state": {"method": "r²SCAN+rVV10", "program": "dft", "energy_above_hull_meV_per_atom": 118, "magnetic_order": "none"}, "notes_on_the_results": {"notes": ["Every transition is moved up by 0.25 eV, which makes the least direct gap 1.21 eV, as in HSE06. The band gap in HSE06 is 0.87 eV, and without phonons nothing is absorbed between the two.", "The transition across r²SCAN+rVV10's least direct gap, at a point near k = (−0.5, 0.4, 0.21), is allowed: its Kane energy 2|p|²/m is 1.16 eV, as a mean over polarisations.", "The polarisations' onsets lie close together: their spread, from where one reaches 1 per μm to where all do, is 0.03 eV.", "Up to 8 eV, the mean ε₂, smoothed by 0.1 eV, has peaks of 14 at 1.8 eV and 13 at 3.8 eV.", "Light of 589 nm lies above the direct gap, so the index there is the real part of a complex one, which we haven't tested and which can change fast with the wavelength. The mean index doesn't rise from 656 nm to 486, where it is 3.65 and 3.35, so it has no Abbe number.", "Sunlight (AM1.5G) offers 52.1 mA/cm² above the band gap of 0.87 eV, of which a film 500 nm thick on a mirror, with no reflection at its front, absorbs 38.6 by direct transitions. With only the radiative loss of a perfect absorber with that gap, a film's efficiency would be 20.6%. With so indirect a gap a real film also absorbs with a phonon's help, as silicon does, and could be far more efficient.", "Spin–orbit coupling, which is left out, narrows the least direct gap by 0.16 eV, and may move the onsets by as much.", "The onsets share the error of HSE06's gap. In our tests on 27 semiconductors to which it gave under 1 eV, HSE06 missed the measured gap by 0.2 eV on average.", "The remaining notes are on the crystal's structure and ground state.", "At its size, the gap in r²SCAN+rVV10 is typically 20 to 40% too narrow, by our tests, and can be under half the real one."]}, "run_times": {"this_property": ["HSE06 single point with band energies (11 atoms, 60 k-points, bands at 11 k-points): 43 s on 32 vCPUs (AMD EPYC).", "r²SCAN+rVV10 single point with independent-particle optics (11 atoms, 120 k-points, 60-point k-mesh for the optics, 142 bands, k·p interpolation between the k-points): 74 s on 16 vCPUs (AMD EPYC).", "r²SCAN+rVV10 single point with independent-particle optics (11 atoms, 120 k-points, 1 k-point for the optics, 23 empty bands): 39 s on 16 vCPUs (AMD EPYC).", "Together these used 53 vCPU-minutes."]}}